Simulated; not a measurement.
{"case": "H as an interstitial at the interface of Si₀.₅Ge₀.₅ on Si(111)", "method": "The results below are calculated by density functional theory, and not measured. Each follows the name of its functional. The learned potential PET-MAD relaxed 286 starting structures. From its lowest, the roomiest holes and displacements of the best, r²SCAN in our DFT code (PAW, 500 eV, Gaussian smearing of 0.1 eV) relaxed 34 to 0.02 eV/Å on a shifted 3×3 k-mesh, and gave the listed sites' values on 9×9. The cell keeps the clean superlattice's size. HSE06, also in our DFT code, ran on the whole cell at r²SCAN's structures. Its value is its difference from r²SCAN on 3×3, added to r²SCAN's. Taking that on 2×2 instead moves the energies and shifts that are given by up to 0.01 eV. Band edges are the bulk crystal's in the same functional, placed in the cell by the potential at its atoms. For the lower density, only each region's lowest site, and any undistorted rival of a distorted one, were relaxed again by r²SCAN in a wider cell, with spin where they had it and values on 4×4. The meshes leave a change of under about 0.03 eV between the densities unresolved. A site has spin only where a moment is given. Nothing has spin–orbit coupling.", "check_against_measurements": "Eight partition energies, of B, P and As between Si or Ge and SiGe and of Be and Zn at junctions on GaAs and InP, were compared with values worked out from measured concentrations, after scaling to the measured alloy where that differed. r²SCAN had the preferred side right in all eight and missed them by 0.05 eV (root mean square), and HSE06 by 0.07 eV, against 0.12 eV for guessing no preference. Arsenic was tested only against Ge, and the values on Si are means over two ordered alloys, of which that with 25% Ge gave P no preference. No measurement tested the segregation energies to the interface itself, the shifts, the offsets, any interstitial, any other dopant or host, or any other sort of junction.", "numerical_checks": "In 13 cases at such junctions, r²SCAN single points in VASP came within 0.02 eV of our DFT code's for one segregation energy each and any shift, and a finer k-mesh moved those by up to 0.02 eV. A longer search found no lower site for that energy. In eight more, with Li, Na, Cu, Br, Tl, Pb, Sc and Cd, r²SCAN in VASP came within 0.03 eV.", "limits": "This is one ordered interface at 0 K, with one dopant atom in each cell. It has no steps, dislocations, vacancies, clusters or second phases, which can dominate a real sample, and nothing tests whether so much of the dopant would dissolve.", "interface": "Calculated figures here are r²SCAN's, unless another method is named. The cell is a coherent (111) superlattice of 28 Å of Si and 29 Å of Si₀.₅Ge₀.₅, in the diamond structure, at r²SCAN's lattice constant of Si (a = 5.444 Å). The Si₀.₅Ge₀.₅ is compressed by 1.9% in the plane. The Si₀.₅Ge₀.₅ is an ordered stand-in for the random alloy, in which every atom has two Ge and two Si neighbours. The interfaces lie between bilayers. The atoms and the period were relaxed in r²SCAN from the ideal lattice's sites. No intermixed or stepped interface was tried, and there are no dislocations.", "definitions": "The segregation energy is that of the cell with H on the lowest site found at the interface, less that with it on the lowest found in one side's interior, both as an interstitial. It is negative where the dopant prefers the interface, which reaches from about 3.1 Å under the boundary to 3.2 Å over it. The boundary is the height at which Si, below, meets Si₀.₅Ge₀.₅. The energies in sites count from that lowest site at the interface. Every cell is neutral and has one dopant, so in an interior too the dopants form a sheet. Its carriers can pass to the other side, 1 to 2 nm away, so that reference isn't a bulk crystal's at a set Fermi level. The shift is the rise that the dopant gives to the bands of Si₀.₅Ge₀.₅ against those of Si, from the electrostatic potential at each side's deep atoms, followed along its slope to the boundary. Only one of the cell's two interfaces is doped. An offset is the edge of Si₀.₅Ge₀.₅ less that of Si. H was also tried in place of Ge or Si, with DFT only where the potential put that near the lowest. Sites that replace different atoms are compared at the chemical potentials that the crystals Si and SiGe set.", "warnings": ["The alloy is one ordered arrangement. In r²SCAN two such alloys on Si departed from a steady trend with Ge by about 0.1 eV in the conduction offset and 0.06 eV in donors' energies, so smaller values needn't have a random alloy's sign."], "dopant_density_in_1e14_per_cm2": 1.95, "segregation_energy_eV": {"from the interior of Si": {"r2SCAN": 0.01, "HSE06": 0.0}, "from the interior of Si₀.₅Ge₀.₅": {"r2SCAN": -0.02, "HSE06": -0.01}}, "band_offset_shift_eV": {"r2SCAN": null, "HSE06": null}, "lowest_site_at_the_interface": {"relaxed_in": "r2SCAN", "place": "the interface", "sort": "as an interstitial", "height_over_the_boundary_A": 0.0, "neighbours": "2 Si at 1.63 to 1.64 Å"}, "partition_energy_eV": {"inside Si₀.₅Ge₀.₅ less inside Si": {"r2SCAN": 0.03, "HSE06": 0.01}}, "band_offsets_eV": {"r2SCAN": {"clean": {"valence": 0.41, "conduction": 0.07}}, "HSE06": {"clean": {"valence": 0.45, "conduction": 0.04}}}, "at_a_lower_density_in_r2SCAN": {"dopant_density_in_1e14_per_cm2": 0.65, "segregation_energy_eV": {"from the interior of Si": 0.0, "from the interior of Si₀.₅Ge₀.₅": -0.01}, "band_offset_shift_eV": null, "neighbours_at_the_interface": "2 Si at 1.62 Å"}, "sites": [{"relaxed_in": "r2SCAN", "place": "the interior of Si", "sort": "as an interstitial", "height_over_the_boundary_A": -14.2, "neighbours": "2 Si at 1.60 Å", "counts_as_the_interface": false, "energy_eV": {"r2SCAN": 0.08}}, {"relaxed_in": "r2SCAN", "place": "the interior of Si", "sort": "as an interstitial", "height_over_the_boundary_A": -12.6, "neighbours": "2 Si at 1.62 Å", "counts_as_the_interface": false, "energy_eV": {"r2SCAN": -0.01, "HSE06": 0.0}}, {"relaxed_in": "r2SCAN", "place": "the interface", "sort": "as an interstitial", "height_over_the_boundary_A": -3.2, "neighbours": "2 Si at 1.63 Å", "counts_as_the_interface": true, "energy_eV": {"r2SCAN": 0.01}, "band_offset_shift_eV": {"r2SCAN": null}}, {"relaxed_in": "r2SCAN", "place": "the interface", "sort": "as an interstitial", "height_over_the_boundary_A": 0.0, "neighbours": "2 Si at 1.63 to 1.64 Å", "counts_as_the_interface": true, "energy_eV": {"r2SCAN": 0.0, "HSE06": 0.0}, "band_offset_shift_eV": {"r2SCAN": null, "HSE06": null}}, {"relaxed_in": "r2SCAN", "place": "the interface", "sort": "as an interstitial", "height_over_the_boundary_A": 0.0, "neighbours": "2 Si at 1.62 to 1.65 Å", "counts_as_the_interface": true, "energy_eV": {"r2SCAN": 0.02}, "band_offset_shift_eV": {"r2SCAN": null}}, {"relaxed_in": "r2SCAN", "place": "the interface", "sort": "as an interstitial", "height_over_the_boundary_A": 3.2, "neighbours": "1 Si at 1.61 Å and 1 Ge at 1.71 Å", "counts_as_the_interface": true, "energy_eV": {"r2SCAN": 0.01, "HSE06": 0.0}, "band_offset_shift_eV": {"r2SCAN": null, "HSE06": null}}, {"relaxed_in": "r2SCAN", "place": "the interior of Si₀.₅Ge₀.₅", "sort": "as an interstitial", "height_over_the_boundary_A": 12.9, "neighbours": "1 Si at 1.61 Å and 1 Ge at 1.70 Å", "counts_as_the_interface": false, "energy_eV": {"r2SCAN": 0.02, "HSE06": 0.01}}, {"relaxed_in": "r2SCAN", "place": "the interior of Si₀.₅Ge₀.₅", "sort": "as an interstitial", "height_over_the_boundary_A": 16.1, "neighbours": "2 Si at 1.65 Å", "moment_muB": {"r2SCAN": 0.6}, "counts_as_the_interface": false, "energy_eV": {"r2SCAN": 0.04}}], "change_in_an_electrons_potential_energy": {"about": "In r²SCAN, with the dopant on that lowest site: the median over the other atoms in slices of 4 Å, against the deep atoms of Si.", "height_over_the_boundary_A": [-27, -22, -17, -14, -10, -6, -2, 2, 6, 10, 15, 18, 22, 26], "eV": [-0.01, 0.0, 0.01, 0.01, 0.0, -0.1, -0.26, -0.28, -0.16, -0.08, -0.06, -0.05, -0.03, -0.02]}, "why_null": ["For r²SCAN's shift, HSE06's shift, the lower density's shift and a shift in sites: the doped cell has a partly filled band or bent bands, so that the shift depends on where it's read."], "structures": {"about": "Cartesian positions in Å, both relaxed in r²SCAN. The doped one has the lowest site at the interface, and began from PET-MAD's relaxed structure. Atoms count from 1.", "cell": [[7.6995, 0.0, 0.0], [-3.8497, 6.668, 0.0], [0.0, 0.0, 57.3353]], "boundary_z": 27.82, "clean": ["Si 3.849 0.006 0.681", "Si -1.934 3.334 0.719", "Si 1.935 3.334 0.684", "Si 0.000 -0.005 0.722", "Si 0.005 2.226 1.476", "Si -1.918 5.559 1.490", "Si 1.918 5.554 1.479", "Si 3.846 2.219 1.494", "Si 0.002 2.225 3.837", "Si -1.921 5.558 3.847", "Si 1.920 5.555 3.838", "Si 3.847 2.220 3.849", "Si 1.923 1.111 4.634", "Si 5.777 1.110 4.624", "Si 3.849 4.446 4.624", "Si 0.001 4.444 4.634", "Si 1.923 1.111 6.990", "Si 5.776 1.111 6.983", "Si 3.849 4.446 6.983", "Si 0.000 4.444 6.989", "Si 3.850 0.000 7.771", "Si -1.926 3.333 7.771", "Si 1.926 3.334 7.774", "Si -0.001 -0.001 7.773", "Si 3.849 0.000 10.129", "Si -1.926 3.333 10.129", "Si 1.925 3.334 10.131", "Si -0.001 -0.001 10.130", "Si -0.001 2.222 10.915", "Si -1.925 5.556 10.915", "Si 1.924 5.556 10.916", "Si 3.849 2.222 10.916", "Si -0.001 2.222 13.273", "Si -1.926 5.556 13.273", "Si 1.924 5.556 13.273", "Si 3.849 2.222 13.273", "Si 1.924 1.111 14.059", "Si 5.774 1.111 14.059", "Si 3.849 4.445 14.059", "Si -0.001 4.445 14.059", "Si 1.924 1.111 16.417", "Si 5.773 1.111 16.415", "Si 3.848 4.445 16.417", "Si -0.001 4.445 16.416", "Si 3.849 -0.001 17.203", "Si -1.925 3.333 17.201", "Si 1.923 3.334 17.203", "Si -0.002 0.000 17.202", "Si 3.849 -0.001 19.561", "Si -1.926 3.333 19.558", "Si 1.922 3.334 19.561", "Si -0.003 0.000 19.558", "Si -0.002 2.221 20.348", "Si -1.928 5.556 20.342", "Si 1.925 5.556 20.349", "Si 3.849 2.223 20.343", "Si -0.003 2.221 22.707", "Si -1.929 5.556 22.698", "Si 1.925 5.557 22.708", "Si 3.849 2.224 22.698", "Si 1.928 1.109 23.485", "Si 5.769 1.112 23.493", "Si 3.851 4.442 23.494", "Si -0.004 4.447 23.483", "Si 1.929 1.109 25.842", "Si 5.766 1.114 25.853", "Si 3.852 4.442 25.856", "Si -0.006 4.449 25.838", "Si 3.848 -0.005 26.650", "Si -1.917 3.334 26.647", "Si 1.914 3.334 26.613", "Si -0.001 0.005 26.610", "Si 3.831 -0.016 29.013", "Si -1.897 3.345 29.009", "Ge 1.891 3.325 29.007", "Ge 0.019 0.018 29.002", "Si -0.025 2.229 29.863", "Si -1.913 5.544 29.814", "Ge 1.910 5.573 29.867", "Ge 3.872 2.216 29.812", "Si -0.023 2.210 32.226", "Ge -1.953 5.546 32.211", "Si 1.948 5.569 32.261", "Ge 3.871 2.238 32.247", "Ge 1.904 1.124 33.081", "Si 5.791 1.102 33.052", "Si 3.832 4.455 33.085", "Ge 0.017 4.436 33.043", "Si 1.944 1.122 35.480", "Ge 5.750 1.103 35.447", "Si 3.831 4.435 35.451", "Ge 0.018 4.459 35.477", "Si 3.830 0.011 36.308", "Ge -1.947 3.348 36.316", "Si 1.943 3.324 36.272", "Ge 0.019 -0.010 36.275", "Si 3.829 -0.010 38.675", "Si -1.906 3.345 38.712", "Ge 1.901 3.325 38.669", "Ge 0.019 0.013 38.708", "Si -0.018 2.234 39.535", "Si -1.905 5.547 39.502", "Ge 1.901 5.570 39.541", "Ge 3.868 2.212 39.504", "Si -0.020 2.213 41.903", "Ge -1.947 5.548 41.898", "Si 1.943 5.567 41.938", "Ge 3.868 2.235 41.936", "Ge 1.901 1.125 42.769", "Si 5.795 1.101 42.729", "Si 3.832 4.457 42.762", "Ge 0.018 4.434 42.732", "Si 1.943 1.122 45.165", "Ge 5.753 1.102 45.126", "Si 3.831 4.436 45.129", "Ge 0.019 4.457 45.165", "Si 3.831 0.012 45.989", "Ge -1.949 3.347 45.998", "Si 1.946 3.323 45.955", "Ge 0.019 -0.012 45.961", "Si 3.830 -0.009 48.356", "Si -1.907 3.344 48.395", "Ge 1.905 3.324 48.351", "Ge 0.020 0.011 48.393", "Si -0.016 2.235 49.214", "Si -1.903 5.546 49.187", "Ge 1.900 5.569 49.220", "Ge 3.868 2.210 49.191", "Si -0.018 2.214 51.580", "Ge -1.943 5.547 51.586", "Si 1.942 5.566 51.615", "Ge 3.868 2.233 51.625", "Ge 1.897 1.125 52.456", "Si 5.800 1.098 52.406", "Si 3.830 4.459 52.439", "Ge 0.023 4.431 52.422", "Si 1.938 1.123 54.853", "Ge 5.762 1.098 54.800", "Si 3.825 4.440 54.803", "Ge 0.024 4.452 54.857", "Si 3.834 0.016 55.653", "Ge -1.958 3.345 55.661", "Si 1.955 3.322 55.658", "Ge 0.020 -0.018 55.666"], "doped": ["Si 3.851 0.033 0.569", "Si -1.931 3.361 0.607", "Si 1.937 3.360 0.573", "Si 0.003 0.021 0.611", "Si 0.007 2.253 1.360", "Si -1.916 5.585 1.375", "Si 1.921 5.581 1.362", "Si 3.849 2.245 1.379", "Si 0.003 2.252 3.717", "Si -1.920 5.585 3.727", "Si 1.921 5.582 3.717", "Si 3.848 2.247 3.729", "Si 1.923 1.138 4.509", "Si 5.778 1.137 4.498", "Si 3.850 4.473 4.499", "Si 0.002 4.471 4.508", "Si 1.922 1.138 6.861", "Si 5.775 1.137 6.853", "Si 3.848 4.473 6.853", "Si 0.000 4.471 6.859", "Si 3.850 0.027 7.637", "Si -1.927 3.360 7.634", "Si 1.925 3.361 7.640", "Si -0.002 0.025 7.639", "Si 3.848 0.026 9.991", "Si -1.929 3.360 9.986", "Si 1.923 3.361 9.992", "Si -0.004 0.025 9.992", "Si -0.004 2.249 10.770", "Si -1.927 5.581 10.770", "Si 1.922 5.583 10.775", "Si 3.848 2.249 10.771", "Si -0.006 2.249 13.122", "Si -1.930 5.580 13.123", "Si 1.920 5.582 13.129", "Si 3.846 2.249 13.123", "Si 1.920 1.137 13.896", "Si 5.770 1.138 13.908", "Si 3.846 4.470 13.908", "Si -0.006 4.470 13.908", "Si 1.918 1.137 16.246", "Si 5.767 1.138 16.262", "Si 3.844 4.470 16.263", "Si -0.008 4.470 16.262", "Si 3.838 0.027 17.035", "Si -1.931 3.359 17.049", "Si 1.918 3.354 17.036", "Si -0.003 0.028 17.034", "Si 3.835 0.028 19.386", "Si -1.932 3.358 19.406", "Si 1.916 3.351 19.388", "Si -0.003 0.028 19.385", "Si -0.006 2.244 20.188", "Si -1.934 5.584 20.182", "Si 1.917 5.581 20.131", "Si 3.840 2.246 20.183", "Si -0.004 2.243 22.548", "Si -1.934 5.583 22.540", "Si 1.920 5.581 22.471", "Si 3.842 2.246 22.541", "Si 1.923 1.133 23.332", "Si 5.766 1.114 23.299", "Si 3.827 4.478 23.300", "Si 0.011 4.481 23.286", "Si 1.926 1.132 25.697", "Si 5.760 1.073 25.651", "Si 3.786 4.499 25.654", "Si 0.036 4.501 25.633", "Si 3.834 0.018 26.531", "Si -1.935 3.355 26.090", "Si 1.905 3.348 26.492", "Si 0.003 0.034 26.490", "Si 3.849 0.004 28.904", "Si -1.876 3.374 29.356", "Ge 1.903 3.362 28.895", "Ge 0.020 0.037 28.894", "Si 0.056 2.217 29.850", "Si -1.901 5.640 29.802", "Ge 1.920 5.599 29.788", "Ge 3.830 2.210 29.788", "Si 0.019 2.225 32.200", "Ge -1.936 5.605 32.191", "Si 1.965 5.597 32.191", "Ge 3.873 2.257 32.221", "Ge 1.926 1.159 33.109", "Si 5.812 1.126 32.989", "Si 3.847 4.488 33.023", "Ge 0.037 4.465 32.982", "Si 1.970 1.152 35.484", "Ge 5.772 1.129 35.387", "Si 3.848 4.465 35.390", "Ge 0.042 4.488 35.419", "Si 3.861 0.035 36.266", "Ge -1.927 3.377 36.249", "Si 1.964 3.362 36.231", "Ge 0.034 0.015 36.230", "Si 3.855 0.016 38.626", "Si -1.887 3.374 38.645", "Ge 1.920 3.362 38.621", "Ge 0.034 0.039 38.658", "Si -0.001 2.265 39.471", "Si -1.886 5.574 39.438", "Ge 1.921 5.600 39.498", "Ge 3.888 2.242 39.440", "Si -0.004 2.243 41.835", "Ge -1.931 5.575 41.831", "Si 1.961 5.597 41.885", "Ge 3.886 2.264 41.869", "Ge 1.917 1.153 42.695", "Si 5.811 1.132 42.663", "Si 3.850 4.485 42.695", "Ge 0.033 4.462 42.666", "Si 1.957 1.150 45.088", "Ge 5.766 1.132 45.055", "Si 3.846 4.463 45.057", "Ge 0.031 4.484 45.093", "Si 3.844 0.040 45.910", "Ge -1.935 3.375 45.923", "Si 1.959 3.351 45.876", "Ge 0.033 0.017 45.882", "Si 3.840 0.019 48.273", "Si -1.896 3.372 48.315", "Ge 1.915 3.351 48.268", "Ge 0.031 0.039 48.310", "Si -0.006 2.262 49.127", "Si -1.893 5.574 49.101", "Ge 1.910 5.596 49.131", "Ge 3.878 2.238 49.105", "Si -0.010 2.241 51.488", "Ge -1.935 5.574 51.494", "Si 1.949 5.593 51.522", "Ge 3.876 2.259 51.534", "Ge 1.904 1.152 52.359", "Si 5.807 1.125 52.309", "Si 3.837 4.487 52.342", "Ge 0.030 4.458 52.325", "Si 1.943 1.150 54.751", "Ge 5.767 1.124 54.699", "Si 3.830 4.467 54.700", "Ge 0.029 4.479 54.755", "Si 3.838 0.043 55.547", "Ge -1.954 3.372 55.554", "Si 1.960 3.349 55.552", "Ge 0.025 0.009 55.560", "H -1.855 3.367 27.725"]}, "run_times": ["r²SCAN relaxation in our DFT code, 36 runs (144 to 145 atoms): 85 to 723 s each on 16 vCPUs (AMD EPYC).", "search of the dopant's sites with the learned potential PET-MAD (144 atoms): 395 s on 16 vCPUs (Intel Xeon).", "r²SCAN single point in our DFT code, 18 runs (144 to 145 atoms): 30 to 525 s each on 16 vCPUs (AMD EPYC).", "r²SCAN single point in our DFT code, 8 runs (144 to 145 atoms): 152 to 310 s each on 32 vCPUs (AMD EPYC).", "run in our DFT code that needed a larger machine (145 atoms): 332 s on 60 vCPUs (AMD EPYC).", "r²SCAN single point in our DFT code, 5 runs (145 to 433 atoms): 240 to 1,098 s each on 60 vCPUs (AMD EPYC, Intel Xeon).", "HSE06 single point in our DFT code, 5 runs (144 to 145 atoms): 124 to 161 s each on 32 vCPUs (AMD EPYC).", "HSE06 single point in our DFT code, 5 runs (144 to 145 atoms): 83 to 125 s each on 16 vCPUs (AMD EPYC).", "r²SCAN relaxation in our DFT code, 4 runs (432 to 433 atoms): 217 to 490 s each on 32 vCPUs (AMD EPYC).", "r²SCAN band edges of a bulk crystal in our DFT code, 4 runs (2 to 8 atoms): 4 to 33 s each on 16 vCPUs (AMD EPYC).", "HSE06 band edges of a bulk crystal in our DFT code, 2 runs (2 to 8 atoms): 6 to 48 s each on 16 vCPUs (AMD EPYC)."]}